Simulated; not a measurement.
{"formula": "ScGaAl", "space_group": "Immm", "property": "plasma frequency and Fermi velocity", "method": {"name": "r²SCAN", "program": "The DFT code and BoltzTraP2 26.3.1", "known_error": "In our tests on 28 metals, its plasma frequencies missed the measured ones by 13% in the median and were mostly too high, most of all in the magnets Fe and FeSn, at 1.7 and 2.6 times the measured."}, "notes": ["BoltzTraP2 interpolated the bands from 320 irreducible k-points. The sums over the Fermi surface are at 300 K, without spin–orbit coupling. The plasma frequency is Drude's, unscreened. All electrons are taken to have one mean free path λ, which isn't calculated. Correlations that make electrons heavier are left out."], "structure": {"cell": {"a": 4.346, "b": 6.464, "c": 7.581}, "sites": [["Sc", "4g", 0, 0.2518, 0], ["Ga", "4i", 0, 0, 0.334], ["Al", "4j", 0.5, 0, 0.1678]], "relaxed_in": "r²SCAN", "starting_structure": "a calculated one from the Alexandria database"}, "values": {"plasma_frequency_eV": 4.25, "rms_fermi_velocity_1e5_m_per_s": 6.02, "resistivity_times_mean_free_path_1e-16_ohm_m2": 18.0, "lowest_plasma_frequency_eV": 3.24, "highest_plasma_frequency_eV": 5.23, "resistivity_times_mean_free_path_along_best_axis_1e-16_ohm_m2": 13.1, "resistivity_times_mean_free_path_along_worst_axis_1e-16_ohm_m2": 26.2}, "ground_state": {"method": "r²SCAN", "program": "dft", "energy_above_hull_meV_per_atom": 26, "magnetic_order": "none"}, "notes_on_the_results": {"notes": ["The plasma frequency is 5.23 eV along b, 4.05 along c and 3.24 along a, with a root mean square of 4.25. On their own k-mesh, these sums have 0.34 states per eV and atom at the Fermi level.", "The resistivity times λ is 13.1 × 10⁻¹⁶ Ω m² along b, 19.2 along c and 26.2 along a, with a harmonic mean of 18.0.", "The remaining notes are on the crystal's structure and ground state.", "Another structure of this formula, one from Alexandria in space group Pnma, lies 22 meV per atom below the crystal."]}, "run_times": {"this_property": ["r²SCAN single point with band energies (6 atoms, 500 k-points, bands at 120 k-points): 15 s on 4 vCPUs (Intel Xeon).", "r²SCAN single point with band energies, 2 runs (6 atoms, 500 k-points, bands at 320 k-points): 6 to 8 s each on 16 vCPUs (Intel Xeon).", "BoltzTraP2, band interpolation and Boltzmann transport, 2 runs (6 atoms, 5 bands): 6 s (120 irreducible k-points) and 6 s (320 irreducible k-points) on 4 vCPUs (AMD EPYC).", "Together these used 5.5 vCPU-minutes."]}}